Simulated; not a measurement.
{"formula": "K2SrCeTe4", "space_group": "P2/m", "property": "relaxed structure and formation energy", "method": {"name": "r²SCAN+rVV10", "program": "dft", "known_error": "On compounds with a large volume per atom in our tests, it missed measured formation enthalpies by 0.06 eV per atom and volumes by 1.7% on average. Its competing phases and elements may have used any of our builds. Put on one zero, their energies agreed within 0.13 meV per atom in nine of ten, but about one magnetic run in fifty ended in another state."}, "notes": ["A learned potential took the relaxation's first steps, and DFT finished it. No distortion of lower symmetry was looked for, except any that an order of spins or orbitals brings, so the crystal may be unstable against one.", "The values with spin–orbit coupling rest on a further run, with no atom moved. All the others leave it out.", "The hull is built from a list of measured and predicted phases of these elements, in the same method. Most of those were relaxed by a learned potential and then loosely by DFT, which in a few left the potential's cell as it was.", "A label such as K1 counts that element's sites, in the structure's order.", "The formation energy is relative to bcc K, fcc Sr (ferromagnetic in r²SCAN+rVV10, unlike the real metal; the moments lower that metal by about 8 meV per Sr atom), fcc Ce and trigonal Te.", "Our list of phases has no other structure of this formula, so none was compared.", "r²SCAN leaves the 4f electron of trivalent Ce at the Fermi level, which can make an insulator a metal. A partly filled 4f shell has several states in r²SCAN, and a calculation can end in one that is up to 0.1 eV per atom above the lowest.", "Without spin–orbit coupling, a narrow gap in r²SCAN+rVV10 of a compound of Sb, Te, Hg or Tl can be too wide as well as too narrow.", "With spin–orbit coupling a gap in r²SCAN+rVV10 is usually too narrow, so it needn't be nearer the real one than the gap without."], "caution": "Some of these results are doubtful; see the notes after them.", "values": {"formation_energy_eV_per_atom": -1.554, "energy_above_hull_meV_per_atom": 43, "cohesive_energy_eV_per_atom": 3.82, "band_gap_eV": 0.58, "gap_is_direct": false, "least_direct_gap_eV": 0.6, "density_g_per_cm3": 4.49, "volume_Å3_per_atom": 37.75, "magnetic_order": "none", "formation_energy_with_spin_orbit_eV_per_atom": -1.556, "band_gap_with_spin_orbit_eV": 0.39, "least_direct_gap_with_spin_orbit_eV": 0.47, "dimensions_of_bonding": 3, "is_polar": false, "nearest_neighbours_Å": {"Ce–Te": 3.07, "Sr–Te": 3.29, "K–Te": 3.43}, "neighbours": {"K1": "6 Te (4 at 3.60 and 2 at 3.63 Å) [KTe₆ octahedron, angles 81 to 99°]", "K2": "6 Te (2 at 3.43 and 4 at 3.45 Å) [KTe₆ octahedron, angles 79 to 101°]", "Sr": "6 Te (4 at 3.29 and 2 at 3.30 Å) [SrTe₆ octahedron, angles 83 to 97°]", "Ce": "6 Te (2 at 3.07 and 4 at 3.14 Å) [CeTe₆ octahedron, angles 84 to 96°]", "Te1": "1 Ce at 3.07 Å, 2 Sr at 3.29 Å and 3 K (2 at 3.45 and 1 at 3.63 Å)", "Te2": "2 Ce at 3.14 Å, 1 Sr at 3.30 Å and 3 K (1 at 3.43 and 2 at 3.60 Å)"}, "lowest_mixture_of_other_formulas": [{"formula": "KCeTe2", "space_group": "R-3m", "share_of_atoms": 0.5, "formation_energy_eV_per_atom": -1.666, "structure_is_by_analogy": true}, {"formula": "K2Te2", "space_group": "Pbam", "share_of_atoms": 0.25, "formation_energy_eV_per_atom": -1.014, "structure_is_by_analogy": true}, {"formula": "SrTe", "space_group": "Fm-3m", "share_of_atoms": 0.25, "formation_energy_eV_per_atom": -2.04, "structure_is_from": "the Materials Project"}], "energy_above_that_mixture_meV_per_atom": 43}, "structure": {"cell": {"a": 8.055, "b": 4.659, "c": 8.475, "beta": 108.25}, "sites": [["K", "1a", 0, 0, 0], ["K", "1e", 0.5, 0.5, 0], ["Sr", "1f", 0, 0.5, 0.5], ["Ce", "1g", 0.5, 0, 0.5], ["Te", "2m", 0.2608, 0, 0.7191], ["Te", "2n", 0.2786, 0.5, 0.2864]], "relaxed_in": "r²SCAN+rVV10", "before_relaxation": {"source": "a calculated one from the Alexandria database", "space_group": "P2/m", "cell": {"a": 8.137, "b": 4.709, "c": 8.615, "beta": 108.14}, "sites": [["K", "1a", 0, 0, 0], ["K", "1e", 0.5, 0.5, 0], ["Sr", "1f", 0, 0.5, 0.5], ["Ce", "1g", 0.5, 0, 0.5], ["Te", "2m", 0.2603, 0, 0.7157], ["Te", "2n", 0.2814, 0.5, 0.2905]]}}, "notes_on_the_results": {"notes": ["With a gap as narrow as this crystal's, r²SCAN+rVV10 can put the wrong valley lowest, as it does in Ge.", "Through its 6 Te, Sr shares edges with 2 Sr and 4 Ce. Through its 6 Te, Ce shares edges with 4 Sr and 2 Ce. That count leaves out K.", "No moments survive from a start with parallel spins.", "The band gap is indirect, from Γ to the zone-boundary point k = (0, 0.5, 0.5). The least direct gap lies at Γ. Here k is in the reciprocal axes of the conventional cell.", "Its Ce comes out tetravalent, with no moment, which is doubtful in a compound without N, O, F or Cl: in our tests Ce was trivalent in all 30 such compounds that had a gap and a measured structure, though most of their formulas ask for that. So the real crystal, if it exists, may have moments on Ce, and then a narrower gap or none, whatever the method's usual error."]}, "run_times": {"relaxation_and_ground_state": ["The learned potential PET-MAD, first guess at the structure, which DFT may not use (8 atoms): 6 s on 4 vCPUs (AMD EPYC).", "r²SCAN+rVV10 single point, 3 runs (8 atoms): from 11 s (48 k-points) to 26 s (128 k-points) on 4 vCPUs (Intel Xeon), summing to 54 s.", "r²SCAN+rVV10 relaxation, 2 runs (8 atoms): 8 s (60 k-points, 5 steps) and 10 s (140 k-points, 2 steps) on 16 vCPUs (Intel Xeon).", "r²SCAN+rVV10 single point with band energies (8 atoms, 80 k-points, bands at 138 k-points): 9 s on 16 vCPUs (Intel Xeon).", "r²SCAN+rVV10 single point with band energies (8 atoms, 80 k-points, bands at 20 k-points): 18 s on 4 vCPUs (Intel Xeon).", "r²SCAN+rVV10+SOC single point with band energies, 2 runs (8 atoms, 48 k-points): 14 s (bands at 13 k-points) and 15 s (with a search for the band edges over many further k-points) on 16 vCPUs (Intel Xeon).", "Together these used 20 vCPU-minutes."]}}